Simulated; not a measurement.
{"step": "H2* + Cl* → HCl* + H*", "face": "θ-CuAl₂(001)", "about": "Part of a network of reactions for the thermal atomic layer deposition of CuAl2 on itself. The slab was cut from the crystal at rev-vdW-DF2's lattice (a = 6.044, c = 4.870 Å), and is 7.1 Å thick, with its lowest 55% of atoms held and Al outermost. In rev-vdW-DF2 it had the lowest surface energy of 29 endings of 9 low-index faces that aren't polar, each in its smallest cell, at chemical potentials midway between those of the film's equilibria with its two neighbouring solids. In rev-vdW-DF2's tests of this slab with Cl, CO and an adatom, a finer k-mesh than the energies' moved an energy of adsorption by up to 0.07 eV (5.8%), a wider cell (where the site was the same) by 0.02 eV (1.8%), and more held layers by 0.10 eV (8.0%), where the percentages are of those energies' mean size. The film is taken to be this form of the crystal, though it may grow in another, or be amorphous.", "method": "Plane-wave PAW DFT in our DFT code. rev-vdW-DF2 made the structures and vibrations, from starts that learned potentials proposed, and r²SCAN+rVV10, optB88-vdW and RPBE are single points on those structures. optB88-vdW is close kin to rev-vdW-DF2, so their agreement shows little, and RPBE has no dispersion, so it binds large fragments too weakly. A star marks what is adsorbed. Each fragment is alone in its cell on a clean face, where a film that grows is crowded and rough. Energies are electronic, with no zero-point energy unless they say so. The slab is Al64Cu24, with its lowest 48 atoms held, in a cell of 1.46 nm² by 22.5 Å, with a dipole correction. Its k-mesh is 3×3 for structures and 3×3 for energies, which are extrapolated from a Gaussian smearing of 0.2 eV. Each energy had a search for lower electronic states. rev-vdW-DF2's also tested for a magnet, and the other methods have spin only where it found one. Wavenumbers are with the slab held still, so by the reduced mass the stretch of a bond to one of its atoms is too low, by up to about half where that atom is much the lighter. Reactants and products are each at their lowest found, and apart, from runs that aren't among those timed here. For a metal complex that any cycle doses, a whole silane, H2, O2, O3 and N2O, that is only among the forms in which it lands from the gas. Atoms count as bonded within 1.22 times the sum of their covalent radii plus 0.1 Å, and hollows of different stacking aren't told apart.", "search": "The learned potential PET-MAD began 18 scans and 40 guesses with the bonds half made, and refined the lowest, which it also tried at 24 other places. Another learned potential climbed from 32 copies of the lowest tops. DFT tried 2 of the lowest paths, and a lower one may exist. Moves between sites and conformers are taken to be faster than the step. One calculator jumped between all these structures, which is the likely cause of any warning on its trajectory's energy.", "known_errors": ["Against 15 barriers of small molecules on Ru, Rh, Ir and NiAl, derived from measurements (three are those of functionals that match molecular beams, one of them RPBE), the mean absolute error was 0.41 eV (46% of the mean size) in rev-vdW-DF2, 0.50 (55%) in r²SCAN+rVV10, 0.35 (39%) in optB88-vdW and 0.16 (18%) in RPBE. On average rev-vdW-DF2 put the 7 from the gas 0.56 eV (77%) too low, the 5 splittings on the surface 0.29 eV (31%) too low and the 3 recombinations 0.28 eV (22%) too high. In rev-vdW-DF2, 29 differences between them of over 0.2 eV (0.87 on average) were 58% off, and 86% had the right sign. So rev-vdW-DF2 missed our pass mark (0.2 eV and 25%, with differences under 50% off and 85% right in sign). RPBE met it. Trends between faces are barely tested. No measured case had a halogen, a precursor or a large ligand, or was on Mo or a silicide.", "A random 162 steps were searched again on PET-MAD alone, about three times as hard and from another seed. In rev-vdW-DF2 its top was over 0.1 eV lower (about 14% of a typical barrier) in 24, and that much higher in 11. Only 10 of the lower ones were converged saddles that lead to the products, and those were at most 0.5 eV lower.", "As a test of the program alone, VASP made r²SCAN+rVV10 single points on the same structures for 1099 steps of smaller fragments without spin. Its barriers differed from our DFT code's by a mean 0.004 eV (0.6% of their mean size), and by at most 0.03."], "outcome": "The top is a saddle that was converged on DFT's forces, with a negative curvature along its mode. DFT relaxations from its two sides gave the structures before and after it. Those could stop at 0.05 eV/Å, so either may be a shelf and no true minimum.", "top_above_the_reactants_eV": {"rev-vdW-DF2": 1.44, "r²SCAN+rVV10": 1.33, "optB88-vdW": 1.56, "RPBE": 1.59, "range": "0.26 eV, 18% of their mean size (0.23 eV without RPBE)"}, "reaction_energy_eV": {"rev-vdW-DF2": 1.35, "r²SCAN+rVV10": 1.39, "optB88-vdW": 1.4, "RPBE": 1.28, "range": "0.12 eV, 9% of their mean size (0.05 eV without RPBE)", "signs": "agree"}, "rates": {"about": "By transition-state theory, at kT/h over the highest in free energy of the top and the two sides, with no tunnelling, diffusion or count of equivalent paths. Where two fragments meet, a constant is per site, and is to be multiplied by both coverages. The adsorbate's atoms vibrate harmonically on a rigid slab, with imaginary modes and those under 50 cm⁻¹ raised to that, which understates the entropy of what is loosely bound.", "°C": [200, 300, 400], "forward": {"rev-vdW-DF2_zero_point_change_to_the_top_eV": -0.04, "rev-vdW-DF2_prefactor_over_the_top_at_300_°C_per_s": "8.7e+09", "log10_rate_constant_per_s": {"rev-vdW-DF2": [-4.8, -2.4, -0.7], "r²SCAN+rVV10": [-4.1, -1.5, 0.2], "optB88-vdW": [-6.1, -3.4, -1.5], "RPBE": [-6.4, -3.7, -1.8], "range": [2.3, 2.2, 2.0], "range_without_RPBE": [2.0, 1.9, 1.7]}}, "backward": {"rev-vdW-DF2_zero_point_change_to_the_top_eV": -0.07, "rev-vdW-DF2_prefactor_over_the_top_at_300_°C_per_s": "9.8e+11", "log10_rate_constant_per_s": {"rev-vdW-DF2": [11.8, 11.8, 11.8], "r²SCAN+rVV10": [13.0, 13.1, 13.0], "optB88-vdW": [11.0, 11.2, 11.3], "RPBE": [9.4, 9.9, 10.2], "range": [3.6, 3.2, 2.8], "range_without_RPBE": [2.0, 1.9, 1.7]}}}, "in_rev-vdW-DF2": {"apart": {"H2*": "no bond to the slab", "Cl*": "Cl to 1 Al", "HCl*": "no bond to the slab", "H*": "H to 1 Al"}, "along_the_path": {"before": {"eV_against_the_top_on_the_structures_mesh": -1.47, "parting_H1–H2_Å": 0.75, "forming_H1–Cl3_Å": 3.21, "bonded": "Cl to 1 Al"}, "top": {"eV_against_the_top_on_the_structures_mesh": 0.0, "parting_H1–H2_Å": 1.19, "forming_H1–Cl3_Å": 1.45, "bonded": "H to 2 Al; Cl to 1 Al"}, "after": {"eV_against_the_top_on_the_structures_mesh": -0.05, "parting_H1–H2_Å": 1.7, "forming_H1–Cl3_Å": 1.31, "bonded": "H to 2 Al"}}, "at_the_top": {"bonds_to_the_slab_Å": {"H2–Al(s)": [1.9, 1.94], "Cl3–Al(s)": [2.55]}, "own_bonds_Å": {"H1–Cl3": 1.45}, "bader_charge_e": -0.94, "bader_charges_e": {"H1": 0.29, "H2": -0.7, "Cl3": -0.53}, "work_function_eV": {"clean": 4.06, "with_it": 4.09}, "largest_move_of_a_slab_atom_Å": 0.19, "wavenumbers_cm-1": "324i 49 113 168 309 659 845 929 1407", "structure_Å": "H1 0.00 0.00 1.91; H2 0.63 0.64 1.14; Cl3 -0.95 -0.89 2.53; Al(s) 1.65 -0.38 -0.09; Al(s) -0.42 1.69 -0.10; Al(s) -1.55 -1.48 0.12"}}, "notes": ["In r²SCAN+rVV10 the top lies below the reactants or the products, so the barrier is only the rise to the higher of those."], "run_times": ["a search for a fragment's poses with the learned potential PET-MAD (90 atoms): 139 s on 16 vCPUs (AMD EPYC).", "a search for a step's saddles with the learned potential PET-MAD (91 atoms): 1,756 s on 16 vCPUs (AMD EPYC).", "rev-vdW-DF2 search for a saddle and its ends in our DFT code, with the learned potential PET-MAD choosing the steps, 2 runs (91 atoms): 341 to 2,019 s each on 16 vCPUs (AMD EPYC).", "rev-vdW-DF2 relaxation of a slab in our DFT code (88 atoms): 45 s on 16 vCPUs (AMD EPYC).", "rev-vdW-DF2 single point on a slab in our DFT code, with a search for lower electronic states, 3 runs (88 to 91 atoms): 23 to 306 s each on 16 vCPUs (AMD EPYC, Intel Xeon).", "r²SCAN+rVV10 single point on a slab in our DFT code, with a search for lower electronic states, 2 runs (88 to 91 atoms): 96 to 171 s each on 16 vCPUs (AMD EPYC).", "optB88-vdW single point on a slab in our DFT code, with a search for lower electronic states, 2 runs (88 to 91 atoms): 29 to 44 s each on 16 vCPUs (AMD EPYC).", "RPBE single point on a slab in our DFT code, with a search for lower electronic states, 2 runs (88 to 91 atoms): 28 to 43 s each on 16 vCPUs (AMD EPYC).", "searches for saddles and their ends with a learned potential, and not DFT (91 atoms): 33 s on one shared H100.", "rev-vdW-DF2 force constants of an adsorbate by finite differences in our DFT code (91 atoms): 420 s on 16 vCPUs (AMD EPYC)."]}